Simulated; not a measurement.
{"formula": "NH4NaPO3F·H2O", "space_group": "Pc", "property": "Seebeck coefficient against doping and temperature", "of": {"carriers": "electrons"}, "method": {"name": "Boltzmann equation at a constant relaxation time, on HSE06's bands with spin–orbit coupling, as our own script fitted them to its levels and r²SCAN's", "program": "The DFT code and BoltzTraP2 26.3.1", "known_error": "In our only tests with gaps over 1 eV in r²SCAN, on three oxides and TiCoSb, whose gaps reach 2.2 eV, it fell short of all 14 measured coefficients, typically by a third. Our checks add no k-points between the lines that a note describes, so a value can occasionally be off by several times what they show, above all where many bands cross near an edge, as in a supercell."}, "notes": ["Each mass is that of one parabolic band with as many electrons and the same conductivity or Seebeck coefficient.", "The values without an axis are for grains of all orientations side by side. In so low a symmetry the axes are the conductivity's principal ones, which are found anew at each doping and temperature.", "While one sign of carrier conducts, the coefficient depends on how the relaxation time changes with energy, and not on its length. The second set of values has scattering in proportion to the density of states, which in doped crystals missed measurements by more, nearly always falling short, and sometimes had the wrong sign.", "The highest power factor is sought among the dopings of 10¹⁷ to 10²¹ per cm³ that give the coefficient the carriers' own sign, and leave the Fermi level within 0.5 eV of the gap.", "Doping only moves the Fermi level in the static crystal's bands, which is crude at 10²¹ per cm³. Phonon drag and polarons are left out, and whether the crystal can be so doped or so heated isn't calculated.", "The remaining notes are on the crystal's structure and ground state.", "The gap in r²SCAN+rVV10 is typically 20 to 30% too narrow, by our tests."], "caution": "Some of these results are doubtful; see the notes after them.", "values": {"net_doping_per_cm3": [1e+18, 1e+19, 1e+20, 1e+21], "seebeck_coefficient_microvolt_per_K": {"300 K": [-410, -218, -71, null], "600 K": [-499, -304, -128, null], "900 K": [-552, -355, -170, null]}, "seebeck_coefficient_with_scattering_by_density_of_states_microvolt_per_K": {"300 K": [-365, -178, -48, null], "600 K": [-454, -259, -93, null], "900 K": [-505, -309, -130, null]}, "seebeck_coefficient_by_axis_microvolt_per_K": {"best conducting": {"300 K": [-410, -218, -71, null], "600 K": [-499, -304, -128, null], "900 K": [-552, -356, -170, null]}, "second": {"300 K": [-410, -218, -71, null], "600 K": [-500, -304, -128, null], "900 K": [-553, -356, -171, null]}, "third": {"300 K": [-410, -218, -71, null], "600 K": [-499, -304, -128, null], "900 K": [-552, -355, -170, null]}}, "conductivity_over_relaxation_time_1e18_per_ohm_m_s": {"300 K": [0.054, 0.53, 5.2, null], "600 K": [0.053, 0.52, 5.1, null], "900 K": [0.052, 0.52, 5.1, null]}, "conductivity_over_relaxation_time_by_axis_1e18_per_ohm_m_s": {"best conducting": {"300 K": [0.055, 0.55, 5.3, null], "600 K": [0.054, 0.54, 5.3, null], "900 K": [0.053, 0.53, 5.2, null]}, "second": {"300 K": [0.053, 0.53, 5.2, null], "600 K": [0.053, 0.52, 5.2, null], "900 K": [0.052, 0.52, 5.1, null]}, "third": {"300 K": [0.052, 0.52, 5.1, null], "600 K": [0.051, 0.51, 5.0, null], "900 K": [0.05, 0.5, 5.0, null]}}, "fermi_level_above_the_conduction_band_bottom_eV": {"300 K": [-0.06, 0.01, 0.14, null], "600 K": [-0.17, -0.04, 0.13, null], "900 K": [-0.3, -0.12, 0.1, null]}, "conductivity_mass_in_electron_masses": {"300 K": [0.53, 0.53, 0.54, null], "600 K": [0.54, 0.54, 0.55, null], "900 K": [0.55, 0.55, 0.56, null]}, "seebeck_mass_in_electron_masses": {"300 K": [0.52, 0.52, 0.53, null], "600 K": [0.52, 0.52, 0.53, null], "900 K": [0.53, 0.53, 0.53, null]}, "highest_power_factor_over_relaxation_time_1e10_W_per_m_K2_s": {"300 K": 3.0, "600 K": 8.4, "900 K": 15}, "doping_at_that_power_factor_per_cm3": {"300 K": 3e+19, "600 K": 1e+20, "900 K": 2e+20}, "seebeck_coefficient_at_that_power_factor_microvolt_per_K": {"300 K": -129, "600 K": -130, "900 K": -136}, "gap_of_these_bands_eV": 6.91}, "structure": {"cell": {"a": 4.842, "b": 8.878, "c": 7.623, "beta": 128.04}, "sites": [["Na", "2a", 0, 0.0394, 0], ["P", "2a", 0.3959, 0.2195, 0.5108], ["O", "2a", 0.067, 0.1735, 0.2853], ["O", "2a", 0.3378, 0.2222, 0.9889], ["O", "2a", 0.4387, 0.3883, 0.5517], ["O", "2a", 0.471, 0.128, 0.7024], ["N", "2a", 0.8935, 0.4476, 0.0109], ["H", "2a", -0.0213, 0.3527, 0.1092], ["H", "2a", 0.1039, 0.494, 0.5415], ["H", "2a", 0.3513, 0.1976, 0.8692], ["H", "2a", 0.5797, 0.2092, 0.1217], ["H", "2a", 0.7329, 0.4155, 0.8447], ["H", "2a", 0.7461, 0.4863, 0.5376], ["F", "2a", 0.7088, 0.1771, 0.5]], "relaxed_in": "r²SCAN+rVV10", "starting_structure": "a measured one from the Crystallography Open Database"}, "ground_state": {"method": "r²SCAN+rVV10", "program": "dft", "energy_above_hull_meV_per_atom": 18, "magnetic_order": "none"}, "notes_on_the_results": {"notes": ["The bands are r²SCAN's, corrected by a fit to HSE06's own levels at 40 k-points. Near the edges the fit misses a point that is left out of it by about 1 meV, on average.", "The bands have a gap of 6.91 eV, against a gap of 5.72 eV in r²SCAN with spin–orbit coupling.", "Within 0.3 eV of their bottom, the conduction bands have minima at Γ (one valley).", "The sums count the calculated bands' states within 1.2 eV of the band edges, with BoltzTraP2's limit on the Fermi function's argument (fd._FD_XMAX) set to 60. For the second set, our script finds the mean squared velocity at each energy in bins of 0.005 meV, on up to eight randomly shifted k-meshes.", "BoltzTraP2 interpolated the bands from 431 k-points that symmetry leaves distinct, and misses further points near the edges by about 1 meV. The crystal's lattice planes lie up to 8.9 Å apart, so each k-point near a band edge was put on a line of 12 across the zone, at right angles to those planes. As a check, the sums were repeated with lines of half as many, and with a Fourier series that is smoother from one line to the next, each time with other random shifts. That changes the given tables of Seebeck coefficients and conductivities by 3% or less, with a coefficient's size taken as at least 86 μV/K and at most 500.", "A null Seebeck coefficient at one doping is where the Fermi level would lie over 0.5 eV beyond the gap, which wasn't calculated."]}, "run_times": {"this_property": ["r²SCAN single point (28 atoms, 36 k-points): 12 s on 4 vCPUs (AMD EPYC).", "r²SCAN single point (28 atoms, 144 k-points): 10 s on 16 vCPUs (AMD EPYC).", "r²SCAN single point with band energies (28 atoms, 36 k-points, bands at 108 k-points): 20 s on 16 vCPUs (AMD EPYC).", "r²SCAN single point with band energies (28 atoms, 36 k-points, bands at 5 k-points): 16 s on 4 vCPUs (AMD EPYC).", "r²SCAN+SOC single point with band energies, 4 runs (28 atoms, 36 k-points): from 17 s (bands at 10 k-points) to 39 s (bands at 70 k-points) on 16 vCPUs (AMD EPYC), summing to 1.9 min.", "Gaussian-process model of a hybrid's correction to the bands, 3 runs: 1 to 2 s each on 4 vCPUs (AMD EPYC), summing to 4 s.", "HSE06+SOC single point with band energies, 2 runs (28 atoms, 18 k-points, light settings): 1.7 min (bands at 12 k-points) and 2.2 min (bands at 18 k-points) on 16 vCPUs (AMD EPYC).", "r²SCAN+SOC single point with band energies, 3 runs (28 atoms, 36 k-points): from 1.8 min (bands at 99 k-points) to 2.5 min (bands at 100 k-points) on 16 vCPUs (Intel Xeon), summing to 6.2 min.", "BoltzTraP2, band interpolation and Boltzmann transport, 3 runs (28 atoms, 20 bands): from 29 s (284 irreducible k-points) to 30 s (431 irreducible k-points) on 4 vCPUs (AMD EPYC), summing to 89 s.", "BoltzTraP2, band interpolation and search for valleys (28 atoms, 20 bands, 138 irreducible k-points): 4 s on 4 vCPUs (AMD EPYC).", "Together these used 3.5 vCPU-hours."]}}